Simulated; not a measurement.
{"formula": "Hf4SnGe", "space_group": "P4/mcc", "property": "relaxed structure and formation energy", "method": {"name": "r²SCAN", "program": "dft", "known_error": "On alloys and other crystals with few anions or none in our tests, it missed measured formation enthalpies by 0.05 eV per atom and volumes by 1.5% on average. Its competing phases and elements may have used any of our builds. Put on one zero, their energies agreed within 0.13 meV per atom in nine of ten, but about one magnetic run in fifty ended in another state."}, "notes": ["A learned potential took the relaxation's first steps, and DFT finished it. No distortion of lower symmetry was looked for, except any that an order of spins or orbitals brings, so the crystal may be unstable against one.", "The values with spin–orbit coupling rest on a further run, with no atom moved. All the others leave it out.", "The hull is built from a list of measured and predicted phases of these elements, in the same method. Most of those were relaxed by a learned potential and then loosely by DFT, which in a few left the potential's cell as it was.", "In our tests the cohesive energies of 22 transition metals missed by 0.4 eV per atom on average, and a compound carries its elements' errors in proportion.", "The states at the Fermi level are averaged over about 0.1 eV.", "The formation energy is relative to hcp Hf, grey Sn and diamond Ge.", "Our list of phases has no other structure of this formula, so none was compared.", "r²SCAN puts grey tin, the reference for Sn, about 0.1 eV per atom too far below white tin, the metal (against the real difference in Mehl et al., arXiv:2010.07168). So a metal's formation energy can be about 0.1 eV too high for each Sn atom, as our fit to measured intermetallics also finds, with a wide scatter. That changes its energy above the hull only where elemental Sn is a competing phase."], "values": {"formation_energy_eV_per_atom": -0.517, "energy_above_hull_meV_per_atom": 52, "cohesive_energy_eV_per_atom": 5.95, "band_gap_eV": 0.0, "states_at_fermi_level_per_eV_per_atom": 0.36, "unenhanced_sommerfeld_coefficient_mJ_per_K2_per_mol_of_atoms": 0.85, "density_g_per_cm3": 12.14, "volume_Å3_per_atom": 20.63, "magnetic_order": "none", "formation_energy_with_spin_orbit_eV_per_atom": -0.518, "band_gap_with_spin_orbit_eV": 0.0, "states_at_fermi_level_with_spin_orbit_per_eV_per_atom": 0.37, "dimensions_of_bonding": 3, "is_polar": false, "nearest_neighbours_Å": {"Ge–Ge": 2.73, "Sn–Sn": 2.73, "Hf–Ge": 2.82}, "neighbours": {"Hf": "2 Ge at 2.82 Å, 11 Hf (1 at 2.91 and 10 at 3.30 to 3.73 Å) and 2 Sn at 2.97 Å", "Sn": "2 Sn at 2.73 Å and 8 Hf at 2.97 Å", "Ge": "2 Ge at 2.73 Å and 8 Hf at 2.82 Å"}, "lowest_mixture_of_other_formulas": [{"formula": "Hf6Sn2Ge", "space_group": "P-62m", "share_of_atoms": 0.75, "formation_energy_eV_per_atom": -0.519, "structure_is_from": "Alexandria"}, {"formula": "Hf2Ge", "space_group": "I4/mcm", "share_of_atoms": 0.25, "formation_energy_eV_per_atom": -0.718, "structure_is_from": "the Materials Project"}], "energy_above_that_mixture_meV_per_atom": 52}, "structure": {"cell": {"a": 6.73, "c": 5.466}, "sites": [["Hf", "8m", 0.1625, 0.3571, 0], ["Sn", "2a", 0, 0, 0.25], ["Ge", "2c", 0.5, 0.5, 0.25]], "relaxed_in": "r²SCAN", "before_relaxation": {"source": "a calculated one from the Alexandria database", "space_group": "P4/mcc", "cell": {"a": 6.749, "c": 5.503}, "sites": [["Hf", "8m", 0.1634, 0.3581, 0], ["Sn", "2a", 0, 0, 0.25], ["Ge", "2c", 0.5, 0.5, 0.25]]}}, "notes_on_the_results": {"notes": ["No lower state came from starting with parallel spins."]}, "run_times": {"relaxation_and_ground_state": ["The learned potential PET-MAD, first guess at the structure, which DFT may not use (12 atoms): 9 s on 4 vCPUs (AMD EPYC).", "r²SCAN single point, 5 runs (12 atoms): from 15 s (128 k-points, light settings) to 38 s (48 k-points, spin-polarised) on 4 vCPUs (Intel Xeon), summing to 2.4 min.", "r²SCAN relaxation (12 atoms, 160 k-points, 5 steps): 14 s on 16 vCPUs (Intel Xeon).", "r²SCAN single point with band energies (12 atoms, 160 k-points, bands at 108 k-points): 24 s on 16 vCPUs (Intel Xeon).", "r²SCAN single point with density of states (12 atoms, 108 k-points, 864-point k-mesh for the density of states): 16 s on 16 vCPUs (Intel Xeon).", "r²SCAN+SOC single point with density of states (12 atoms, 108 k-points, 864-point k-mesh for the density of states): 58 s on 16 vCPUs (Intel Xeon).", "Together these used 40 vCPU-minutes."]}}